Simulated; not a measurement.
{"formula": "NH4Ni(HCO2)Cl2", "space_group": "C2/c", "property": "magnetic ordering temperature, exchange couplings and magnons", "method": {"name": "r²SCAN+U+rVV10 (U = 2.4 eV on Ni) fit to collinear orders' energies, with a classical Monte Carlo", "program": "The DFT code and UppASD 6.0.2", "known_error": "On oxides and fluorides with a U it was mostly too low, and came within a quarter of the measured ordering temperature for 7 of 9 in our first test but only 1 of 11 in a second, where it gave 0.1 to 2 times the measured one, and it was far too high for a ferromagnetic iodide."}, "notes": ["These values belong to the calculated collinear order, which may well not be the real one, and another order would have others.", "The couplings are from the energies of collinear orders, with the relaxed crystal held. 16 runs were made, in cells of up to 48 atoms. The k-meshes have 18 to 36 points.", "The model leaves out anisotropy, which can hold a collinear order against a small gain.", "The Curie–Weiss temperature is much rougher than an ordering temperature, and can have the wrong sign where couplings compete.", "A coupling's neighbours are the number of such pairs that an atom of its first site has, on average.", "With the same couplings, quantum spins S would have mean-field and Curie–Weiss temperatures (S + 1)/S times as large as these classical ones.", "With a U the couplings and magnons may still be too strong. Classical spins order too low, which can hide that in the temperature.", "The remaining notes are on the crystal's structure and ground state.", "In our tests on oxides of divalent Mn or Ni, the gap in r²SCAN with a U was mostly too narrow, by up to 1.8 eV.", "r²SCAN+U+rVV10 can choose the wrong magnetic order, or give one to a crystal that really has none."], "caution": "Some of these results are doubtful; see the notes after them.", "structure": {"cell": {"a": 7.483, "b": 11.311, "c": 6.734, "beta": 107.79}, "sites": [["N", "4e", 0, 0.3217, 0.25], ["H", "4e", 0, 0.6798, 0.25], ["H", "8f", 0.0171, 0.2688, 0.3805], ["H", "8f", 0.1139, 0.3756, 0.269], ["Ni", "4a", 0, 0, 0], ["C", "4e", 0, 0.7769, 0.25], ["O", "8f", 0.0099, 0.1736, 0.5863], ["Cl", "8f", 0.2328, 0.0431, 0.3285]], "relaxed_in": "r²SCAN+U+rVV10 (U = 2.4 eV on Ni)", "starting_structure": "a calculated one from the Materials Project"}, "values": {"curie_temperature_K": null, "mean_field_temperature_K": null, "curie_weiss_temperature_K": 6.3, "model_keeps_the_order": false, "magnon_bandwidth_meV": null, "mean_spins_with_what_they_induce_μB": {"Ni": 2.0}, "chief_couplings": [{"pair": "Ni–Ni", "distance_Å": 3.37, "neighbours": 2, "J_meV": 1.65}, {"pair": "Ni–Ni", "distance_Å": 6.73, "neighbours": 2, "J_meV": -0.37}, {"pair": "Ni–Ni", "distance_Å": 6.78, "neighbours": 2, "J_meV": -0.16}, {"pair": "Ni–Ni", "distance_Å": 7.04, "neighbours": 4, "J_meV": -0.13}, {"pair": "Ni–Ni", "distance_Å": 7.21, "neighbours": 2, "J_meV": -0.04}]}, "ground_state": {"method": "r²SCAN+U+rVV10", "program": "dft", "energy_above_hull_meV_per_atom": 50, "magnetic_order": "ferromagnetic", "kind_of_order_is_decided_in_this_method": false}, "notes_on_the_results": {"notes": ["They are fitted to E = −Σ J e·e over pairs of unit vectors, so a positive J favours parallel spins. There are 7 couplings, out to 7.5 Å, which take in those of longer bonds. Of the couplings, 2 are too small to tell from none, and taken as none. The fit misses the energies by 0.03 meV per spin, where those energies span 3.7 meV per spin. One of the orders lies 0.83 meV per spin below the calculated order.", "All of one atom's couplings add up to: Ni +1.63 meV.", "Cooled in UppASD, the model ends in another collinear order, 0.84 meV per spin below this order. That gain is 50.7% of the cooled state's energy. In that state the Ni–Ni pairs at 6.78 Å that are parallel in this order have a mean cosine of −1.00, and the Ni–Ni pairs at 7.04 Å that are parallel in this order have a mean cosine of −1.00.", "In a classical Monte Carlo (UppASD) the cooled state orders at 5.6 K, against 13 K in mean field. Since that state isn't the collinear order that was calculated, neither of its temperatures is given as a value.", "The remaining notes are on the crystal's structure and ground state.", "The magnetic order is undecided, since the lowest states are too close to rank with confidence.", "The gap depends on the order: in r²SCAN+U+rVV10 and on the same k-points, another state, with opposed spins and no net moment, has a gap that is 0.24 eV wider."]}, "run_times": {"this_property": ["r²SCAN+U+rVV10 single point, 16 runs (spin-polarised): from 8 s (24 atoms, 36 k-points) to 23 s (48 atoms, 24 k-points) on 16 vCPUs (AMD EPYC), summing to 3.7 min.", "UppASD, classical Heisenberg Monte Carlo temperature scan with the model's ground state (2 spins and 12 couplings per cell, supercells of some thousands of spins): 25 s on 16 vCPUs (AMD EPYC).", "Together these used 66 vCPU-minutes."]}}